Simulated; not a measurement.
{"formula": "Rb2KInF6", "space_group": "Fm-3m", "property": "spin–orbit splittings at the band edges", "method": {"name": "r²SCAN with spin–orbit coupling", "program": "dft", "known_error": "In our tests on 11 semiconductors with no atom heavier than tellurium, r²SCAN's split-off energies were typically 5% under the measured ones (in Carrier and Wei, arXiv:cond-mat/0403409), while its gaps are usually too narrow, and its spin splittings have had only one test against measurement (Sakano et al., arXiv:1205.3005)."}, "notes": ["The bands, and so the gap, were made self-consistent with spin–orbit coupling, with no atom moved.", "The crystal has an inversion, which with time reversal keeps every level twofold, so no band's spins are split.", "The remaining notes are on the crystal's structure and ground state.", "A real form can lie above another if it is made at high pressure or temperature. DFT can also misrank two forms, as r²SCAN puts rutile above anatase, and hcp Co above bcc.", "The gap of a halide in r²SCAN is typically 25 to 35% too narrow, by our tests."], "structure": {"cell": {"a": 9.121}, "sites": [["Rb", "8c", 0.25, 0.25, 0.25], ["K", "4a", 0, 0, 0], ["In", "4b", 0.5, 0.5, 0.5], ["F", "24e", 0.2729, 0, 0]], "relaxed_in": "r²SCAN", "starting_structure": "a measured one from the Crystallography Open Database"}, "values": {"r²SCAN_gap_without_the_coupling_eV": 6.27, "r²SCAN_gap_with_the_coupling_eV": 6.27, "valence_top_at": "L", "conduction_bottom_at": "Γ", "valence_spin_splitting_meV": 0, "valence_spin_splitting_coefficient_α_eV_Å": 0, "conduction_spin_splitting_meV": 0, "conduction_spin_splitting_coefficient_α_eV_Å": 0}, "ground_state": {"method": "r²SCAN", "program": "dft", "energy_above_hull_meV_per_atom": 15, "magnetic_order": "none"}, "notes_on_the_results": {"notes": ["Without the coupling, neither edge is a threefold level that lies clear of the other bands, so no split-off energy is given.", "The remaining notes are on the crystal's structure and ground state.", "The crystal lies 15 meV per atom above another structure of this formula, a measured one (COD 1529484) in space group P2_1/c."]}, "run_times": {"this_property": ["r²SCAN+SOC single point with band energies (10 atoms, 4×4×4 k-mesh, with a search for the band edges over many further k-points): 5 s on 16 vCPUs (AMD EPYC)."]}}